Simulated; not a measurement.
{"formula": "Nb", "space_group": "Im-3m", "property": "dilute substitutional solute", "of": {"solute": "Ta"}, "method": {"name": "r²SCAN supercell, relaxed in a fixed cell and corrected for its strain", "program": "dft", "known_error": "In pure non-magnetic metals, plain r²SCAN missed 22 measured heats of solution by 0.13 eV on average and up to 0.5, 32 changes of volume by 0.6 Å³ and up to 3.8, with transition metals' the worst, and 18 bindings with a vacancy by 0.07 eV and up to 0.2, and all three heats at saturation were 0.3 to 0.7 eV too high."}, "notes": ["One atom of Ta took the place of one of Nb in a supercell of 54 atoms that repeats every 9.9 Å, and the atoms were relaxed in the fixed cell.", "No site between the atoms was calculated. Each relaxation kept its starting symmetry, so a lower form with less would have been missed. Zero-point motion and the entropy of vibrations are left out."], "values": {"replaces": "Nb", "heat_of_solution_from_its_element_eV": -0.01, "heat_of_solution_at_saturation_eV": 0.01, "change_of_volume_Å3_per_solute_atom": 0.0, "strongest_binding_with_a_neighbouring_vacancy_eV": 0.01}, "structure": {"cell": {"a": 3.302}, "sites": [["Nb", "2a", 0, 0, 0]], "relaxed_in": "r²SCAN", "starting_structure": "a measured one from the Crystallography Open Database"}, "ground_state": {"method": "r²SCAN", "program": "dft", "energy_above_hull_meV_per_atom": 0, "magnetic_order": "none"}, "notes_on_the_results": {"notes": ["Its heat of solution is −0.01 eV, counted from bcc Ta (space group Im-3m). At saturation the heat is 0.01 eV, with a chemical potential, counted from the element at 0 K, of −0.02 eV for Ta, in equilibrium with solid TaNb₁₅ (structure by analogy). With little or no cost even then, it may dissolve far beyond the dilute limit, or form a compound that isn't listed.", "Relaxing moves the nearest atoms: 14 Nb by under 0.01 Å on average. By the cell's stress and the host's bulk modulus, each atom of Ta would hardly change the crystal's volume, by 0.0 Å³. The Ta has next to no moment.", "Its binding energy with a vacancy of Nb at 3.30 Å is 0.01 eV, which is too little to tell from none. There the Ta moves 0.09 Å away from the empty site. With other neighbours it is 0.00 eV for Nb at 2.86 Å. Each is counted from the solute and the vacancy in cells of their own, with every cell corrected for its strain."]}, "run_times": {"this_property": ["Choice of a supercell: 4 s on 16 vCPUs (AMD EPYC).", "r²SCAN single point, 3 runs (1 atom, 6,912 k-points): 3 to 5 s each on 4 vCPUs (AMD EPYC), summing to 12 s.", "r²SCAN single point, 8 runs: from 23 s (53 atoms, 3×3×3 k-mesh, spin-polarised) to 88 s (53 atoms, 128 k-points) on 16 vCPUs (AMD EPYC), summing to 6.7 min.", "r²SCAN relaxation in a fixed cell, 8 runs (3×3×3 k-mesh): from 14 s (54 atoms, 3 steps) to 79 s (53 atoms, 8 steps) on 16 vCPUs (AMD EPYC), summing to 4.9 min.", "Together these used 3.1 vCPU-hours.", "Its runs, timed or not, include those on the perfect crystal, but not any shared ones behind its elements' energies and its competing phases."]}}